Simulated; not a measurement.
{"formula": "CuMn3Cl8", "space_group": "C2/m", "property": "magnetic ordering temperature, exchange couplings and magnons", "method": {"name": "r²SCAN+U+rVV10 (U = 1.7 eV on Mn) fit to collinear orders' energies, with a classical Monte Carlo", "program": "The DFT code and UppASD 6.0.2", "known_error": "On oxides and fluorides with a U it was mostly too low, and came within a quarter of the measured ordering temperature for 7 of 9 in our first test but only 1 of 11 in a second, where it gave 0.1 to 2 times the measured one, and it was far too high for a ferromagnetic iodide."}, "notes": ["The couplings are from the energies of collinear orders, with the relaxed crystal held. 25 runs were made, in cells of up to 24 atoms. The k-meshes have 32 to 64 points.", "This fit gave KCuF₃ five times its measured temperature, so with spins on Cu its temperatures may be far too high.", "The Curie–Weiss temperature is much rougher than an ordering temperature, and can have the wrong sign where couplings compete.", "A coupling's neighbours are the number of such pairs that an atom of its first site has, on average.", "With a U the couplings and magnons may still be too strong. Classical spins order too low, which can hide that in the temperature.", "An element's sites are numbered as they come in the structure.", "The remaining notes are on the crystal's structure and ground state.", "r²SCAN binds monovalent Cu in halides too weakly against divalent Cu and the metal, by 0.3 to 0.5 eV for each Cu atom in our tests against measurement. So it makes the real CuCl, CuBr and CuI unstable, and halides with less Cu too stable.", "r²SCAN+U+rVV10 can choose the wrong magnetic order, or give one to a crystal that really has none."], "caution": "Some of these results are doubtful; see the notes after them.", "values": {"neel_temperature_K": 35, "mean_field_temperature_K": 63, "curie_weiss_temperature_K": -0.95, "model_keeps_the_order": true, "magnon_bandwidth_meV": null, "mean_spins_with_what_they_induce_μB": {"Cu": 1.0, "Mn1": 5.0, "Mn2": 5.0}, "chief_couplings": [{"pair": "Cu–Mn2", "distance_Å": 3.62, "neighbours": 4, "spins": "parallel", "J_meV": 2.56}, {"pair": "Cu–Mn2", "distance_Å": 6.2, "neighbours": 4, "spins": "opposed", "J_meV": -0.31}, {"pair": "Mn1–Mn2", "distance_Å": 3.62, "neighbours": 4, "spins": "opposed", "J_meV": 0.35}, {"pair": "Cu–Mn1", "distance_Å": 3.69, "neighbours": 2, "spins": "opposed", "J_meV": -6.21}, {"pair": "Mn2–Mn2", "distance_Å": 3.69, "neighbours": 2, "spins": "parallel", "J_meV": -1.34}, {"pair": "Mn2–Mn2", "distance_Å": 6.23, "neighbours": 2, "spins": "parallel", "J_meV": 0.83}, {"pair": "Cu–Cu", "distance_Å": 7.13, "neighbours": 4, "spins": "opposed", "J_meV": -0.97}]}, "structure": {"cell": {"a": 12.458, "b": 7.373, "c": 7.222, "beta": 126.66}, "sites": [["Cu", "2a", 0, 0, 0], ["Mn", "2b", 0, 0.5, 0], ["Mn", "4e", 0.25, 0.25, 0], ["Cl", "4i", 0.2288, 0, 0.2291], ["Cl", "4i", 0.247, 0, 0.7579], ["Cl", "8j", 0.0003, 0.2511, 0.7592]], "relaxed_in": "r²SCAN+U+rVV10 (U = 1.7 eV on Mn)", "starting_structure": "a calculated one from the Alexandria database"}, "ground_state": {"method": "r²SCAN+U+rVV10", "program": "dft", "energy_above_hull_meV_per_atom": 22, "magnetic_order": "antiferromagnetic"}, "notes_on_the_results": {"notes": ["They are fitted to E = −Σ J e·e over pairs of unit vectors, so a positive J favours parallel spins. There are 16 couplings, out to 7.1 Å, which take in those of longer bonds. Of the couplings, 9 are too small to tell from none, and taken as none. The fit misses the energies by 0.31 meV per spin, where those energies span 12 meV per spin. With only 7 of the couplings it misses by 0.53, so the others may be standing in for something else, and the results are rough.", "All of one atom's couplings add up to: Cu +27.8, Mn1 +11.0, Mn2 +4.00 meV. In such a sum each counts as positive where it favours this order. In the model, parallel spins lie 7.1 meV per spin above this order, with the structure held.", "This order isn't quite stable in the model, but cooling it in UppASD finds nothing that is lower by a thousandth of its energy.", "Near its ordering temperature its more weakly coupled spins have lost most of their order, which loosens the ties among the rest. So that temperature is from a second Monte Carlo, on a larger sample that is shaped for the stiffness left there. It is only an estimate, and may be the temperature at which the order spreads across one of that sample's layers.", "Since this order isn't stable in the model, it has no magnons.", "With the same couplings, quantum spins that all had one S would have mean-field and Curie–Weiss temperatures (S + 1)/S times as large as these classical ones. But the model's moments differ in size, and if the real spins do too, no such factor holds.", "The remaining notes are on the crystal's structure and ground state.", "The crystal has moments on Cu, which has no U, and in our tests on such compounds the gap in r²SCAN+U+rVV10 was typically a third of HSE06's."]}, "run_times": {"this_property": ["r²SCAN+U+rVV10 single point, 25 runs (spin-polarised): from 5 s (12 atoms, 4×4×4 k-mesh) to 48 s (24 atoms, 36 k-points) on 16 vCPUs, summing to 8.0 min.", "UppASD, classical Heisenberg Monte Carlo temperature scan with the model's ground state (8 spins and 40 couplings per cell, supercells of some thousands of spins): 24 s on 16 vCPUs (AMD EPYC).", "UppASD, classical Heisenberg Monte Carlo temperature scan on a larger sample (a supercell of some tens of thousands of spins): 4.1 min on 16 vCPUs (AMD EPYC).", "Together these used 3.3 vCPU-hours."]}}